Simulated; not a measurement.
{"formula": "HfZrO4", "space_group": "P-1", "property": "a dopant's or impurity's charge states, levels and formation energy", "of": {"defect": "Ta on Zr's site"}, "series": ["Guests on Zr's site in HfZrO4 (P-1)", "Ta on Zr's site in different crystals"], "results": {"r²SCAN": {"method": {"name": "r²SCAN supercell at one k-point, searched from several starting structures in PBEsol, corrected for its size, and set against HSE06's band edges, with the energies of the states that are stable or nearly so from a larger supercell of 144 atoms", "program": "VASP 6.6.1 for the supercells and the alignment of the band edges, and our DFT code for the host's permittivities, gap in HSE06 and competing phases, with our own scripts for the search, the relaxations and the size correction", "known_error": "As it's run here, against 33 measured levels of 4d and 5d metals on a site (21 in Si or Ge), this method was 0.18 eV off on average, or 14% of the gap (35% at worst), and mostly too high, where guessing mid-gap is 26% off. Any that it didn't find in the gap (5) count as at its edge. That passed our mark. As it's run here, 16 levels of single donors were 0.12 eV from measured ones on average, or 39% of their mean depth. It gave no value for 4 more, which may be the harder ones. The tests of the method as it's run here weren't blind: the calculation, and our rules for which values count, were refined after results on those cases had been seen, though nothing was fitted to them. With earlier builds and no larger supercell, a blind test missed our pass mark on 20 donors, whose depths were 0.15 eV from measured ones on average (75% of the mean depth). Formation energies were checked only for 8 interstitial 3d metals in Si, and were 0.43 eV (16%) from measured ones on average, and mostly too low.", "formation_energies": "They are VASP's, all lowered by 0.16 eV, which is our DFT code's difference from it on single points at a charge of +1, each with its own elements. That is because VASP's PAW files here are lighter. At a charge of −1 the shifted energy still lies about 0.10 eV below our DFT code's."}, "values": {"host_band_gap_in_HSE06_eV": 5.38, "stable_charges": [1, 0, -1], "transition_levels": [{"charges": "+1/0", "above_valence_band_eV": 4.52, "below_conduction_band_eV": 0.85}, {"charges": "0/-1", "above_valence_band_eV": 4.96, "below_conduction_band_eV": 0.42}], "formation_energy_with_fermi_level_at_valence_band_top_eV": {"+1": -3.87, "0": 0.66, "-1": 5.62}, "formation_energy_with_fermi_level_in_mid_gap_eV": -1.18, "growth_for_these_energies": {"favours_the_defect": "most", "chemical_potentials_from_elements_at_0_K_eV": {"Ta": -0.09, "Zr": -2.66}, "in_equilibrium_with": ["solid Ta₄O₅ (structure by analogy)", "solid Ta₂O₅ (structure by analogy)", "solid ZrO₂ from the Materials Project"]}, "unpaired_electrons": {"+1": 0, "0": 1, "-1": 2}, "capture_of_a_carrier": {"charge_before": 0, "captures": "hole", "zero_phonon_line_eV": 4.52, "relaxation_energy_eV": 0.8, "mean_phonon_energy_meV": 78, "huang_rhys_factor": 10.2, "classical_barrier_to_nonradiative_capture_eV": 4.36, "emission_peak_if_radiative_eV": 3.73, "emission_width_at_300_K_eV": 0.62}}, "bader_charges": {"method": "Bader's partition of r²SCAN's density in our DFT code, on VASP's structures and spins, in units of e. They are usually much smaller than formal charges.", "by_the_cell's_charge": {"+1": {"guest": 3.04, "atom_that_it_replaces": 2.69, "nearest_neighbours": [{"element": "O", "count": 7, "mean_charge": -1.33, "in_the_perfect_crystal": -1.36}]}, "0": {"guest": 2.67, "atom_that_it_replaces": 2.69, "nearest_neighbours": [{"element": "O", "count": 7, "mean_charge": -1.35, "in_the_perfect_crystal": -1.36}]}, "−1": {"guest": 2.31, "atom_that_it_replaces": 2.69, "nearest_neighbours": [{"element": "O", "count": 7, "mean_charge": -1.36, "in_the_perfect_crystal": -1.36}]}}}, "second_code": {"method": "Our DFT code repeated the stable states in r²SCAN as single points on VASP's structures and spins, with its own PAW files and its own energies of the elements. It then searched each for a lower electronic state, with the spin free and the atoms held. The structures, the band edges, any change in a larger supercell and any hydrogen-like estimate are taken from the first calculation, so those aren't checked.", "levels_above_valence_band": {"(+1/0)": {"VASP_eV": 4.52, "dft_eV": 4.58, "difference_as_percent_of_the_gap": 1.0}, "(0/−1)": {"VASP_eV": 4.96, "dft_eV": 5.01, "difference_as_percent_of_the_gap": 0.9}}, "formation_energy_from_the_elements_in_mid_gap": {"VASP_eV": 1.55, "dft_eV": 1.4, "difference_as_percent": -10.2}, "search_by_charge": {"+1": "It found no state more than 0.05 eV lower.", "0": "It found no state more than 0.05 eV lower.", "−1": "It found no state more than 0.05 eV lower."}}, "g0w0": {"method": "Our DFT code ran G₀W₀ from r²SCAN, without spin–orbit coupling, on the host's own cell, with a k-mesh of 3×3×3, and on the defect's closed shells, with the supercell's 72 sites and one k-point. A closed shell's quasiparticle gives the level with the atoms held, and our own code corrects that for the cell's size, taking its charge as a point. VASP's energy of the relaxation that follows is added where an electron leaves, and subtracted where one arrives. A level that takes several electrons at once is the mean of its steps. These levels weren't converged in the cell's size or checked against measurements, and a d or f level can depend strongly on the functional from which G₀W₀ starts.", "host's_gap_eV": 5.74, "levels": {"(+1/0)": {"r²SCAN's_level_as_percent_of_HSE06's_gap": 84, "G₀W₀'s_level_above_its_valence_band_eV": 4.73, "as_percent_of_its_gap": 82, "steps": [{"from_charge": 1, "to_charge": 0, "G₀W₀'s_level_with_the_atoms_held_eV": 5.32, "r²SCAN's_relaxation_energy_eV": 0.6}]}}}}, "HSE06": {"method": {"name": "HSE06 supercell at one k-point, with the atoms relaxed from where r²SCAN left them after a search in PBEsol, and corrected for its size, with r²SCAN's changes of energy in a larger supercell of 144 atoms", "program": "Our DFT code, after the semilocal runs in VASP 6.6.1, with our own scripts for the search, the relaxations and the size correction", "known_error": "As it's run here, against 33 measured levels of 4d and 5d metals on a site (21 in Si or Ge), this method was 0.12 eV off on average, or 10% of the gap (32% at worst), and mostly too high, where guessing mid-gap is 26% off. Any that it didn't find in the gap (6) count as at its edge. That passed our mark. As it's run here, 19 levels of single donors were 0.10 eV from measured ones on average, or 32% of their mean depth. It gave no value for 1 more, which may be the harder ones. The tests of the method as it's run here weren't blind: the calculation, and our rules for which values count, were refined after results on those cases had been seen, though nothing was fitted to them. With an earlier build of VASP, no larger supercell and the atoms held, a blind test missed our pass mark on 20 donors, whose depths were 0.13 eV from measured ones on average (59% of the mean depth)."}, "values": {"host_band_gap_eV": 5.45, "stable_charges": [1, 0, -1], "transition_levels": [{"charges": "+1/0", "above_valence_band_eV": 4.61, "below_conduction_band_eV": 0.84}, {"charges": "0/-1", "above_valence_band_eV": 5.16, "below_conduction_band_eV": 0.29}], "capture_of_a_carrier": {"charge_before": 0, "captures": "hole", "zero_phonon_line_eV": 4.61, "relaxation_energy_eV": 0.88, "mean_phonon_energy_meV": 80, "huang_rhys_factor": 11.0, "classical_barrier_to_nonradiative_capture_eV": 3.94, "emission_peak_if_radiative_eV": 3.72, "emission_width_at_300_K_eV": 0.65}}}, "DD-RSH-CAM": {"method": {"name": "DD-RSH-CAM supercell at one k-point, with the atoms relaxed from where r²SCAN left them after a search in PBEsol, and corrected for its size, with r²SCAN's changes of energy in a larger supercell of 144 atoms", "program": "Our DFT code, after the semilocal runs in VASP 6.6.1, with our own scripts for the search, the relaxations and the size correction", "known_error": "As it's run here, against 31 measured levels of 4d and 5d metals on a site (21 in Si or Ge), this method was 0.17 eV off on average, or 13% of the gap (32% at worst), and mostly too high, where guessing mid-gap is 25% off. Any that it didn't find in the gap (6) count as at its edge. That passed our mark. It gave no value for 2 more. As it's run here, 20 levels of single donors were 0.15 eV from measured ones on average, or 50% of their mean depth, and mostly too deep. The tests of the method as it's run here weren't blind: the calculation, and our rules for which values count, were refined after results on those cases had been seen, though nothing was fitted to them. With an earlier build of VASP, no larger supercell and the atoms held, a blind test missed our pass mark on 17 donors, whose depths were 0.19 eV from measured ones on average (79% of the mean depth)."}, "values": {"host_band_gap_eV": 6.53, "stable_charges": [1, 0, -1], "transition_levels": [{"charges": "+1/0", "above_valence_band_eV": 5.24, "below_conduction_band_eV": 1.29}, {"charges": "0/-1", "above_valence_band_eV": 5.82, "below_conduction_band_eV": 0.71}], "capture_of_a_carrier": {"charge_before": 0, "captures": "hole", "zero_phonon_line_eV": 5.24, "relaxation_energy_eV": 0.98, "mean_phonon_energy_meV": 82, "huang_rhys_factor": 11.9, "classical_barrier_to_nonradiative_capture_eV": 4.66, "emission_peak_if_radiative_eV": 4.26, "emission_width_at_300_K_eV": 0.69}}}}, "agreement": "The functionals r²SCAN, HSE06 and DD-RSH-CAM agree that this defect can turn positive (a donor level) or negative (an acceptor level), and that it is stable at a charge of +1, 0 and −1. A level counts here however deep it is, and needn't dope the crystal. Of the levels that can be compared, (0/−1) differs most: r²SCAN, HSE06 and DD-RSH-CAM put it 92%, 95% and 89% of the way up their gaps, and differ by 6% of the gap. These results aren't independent: the hybrids start from r²SCAN's structures and spins, or from each other's, and try no other charge, and r²SCAN takes HSE06's band edges.", "formation_energy_from_the_elements_in_mid_gap": {"about": "The guest comes from its element at 0 K, and any atom that it replaces returns to its own, so no compound limits their chemical potentials. The Fermi level is in the middle of HSE06's gap, and each method has its own lowest charge there. The elements have r²SCAN's structures and magnetic orders in each method, but for weak moments and moves worth under 0.05 eV, and any change that r²SCAN found in a larger supercell is added in each. Unless it's noted otherwise, the r²SCAN and rev-vdW-DF2 values are VASP's, shifted by our DFT code's difference from it on single points in r²SCAN. The HSE06 value comes from the same code and supercells as its levels, with no dispersion forces. The rev-vdW-DF2 value comes from single points in VASP on r²SCAN's structures and spins, at each charge within 0.5 eV of the lowest in r²SCAN. HSE06's and rev-vdW-DF2's formation energies haven't been checked against measurements. HSE06's value rests on elemental Ta and Zr, and a hybrid is poorly suited to a metal with partly filled d bands.", "r²SCAN": {"program": "VASP, shifted towards our DFT code", "charge": 1, "energy_eV": 1.4}, "HSE06": {"program": "our DFT code", "charge": 1, "energy_eV": 1.39, "by_charge_with_fermi_level_at_valence_band_top_eV": {"+1": -1.34, "0": 3.27, "−1": 8.43}}, "rev-vdW-DF2": {"program": "VASP, shifted towards our DFT code", "charge": 1, "energy_eV": 1.38}, "agreement": {"on_the_sign": "they agree", "spread_eV": 0.02, "spread_as_percent_of_the_mean_size": 1}}, "explaining_quantities": {"about": "These are for the first supercell, and the charges that came out stable, except those whose energy is only an estimate. Each functional relaxes from the last one's structure, and stops once it's predicted to gain under 8 meV more (16 in r²SCAN, after its first step), so distances may be a few hundredths of an Å off its own minimum, or still the last one's. One k-point can split bonds that should be equal, by as much as 6% for a soft centre in a narrow gap, and so a splitting of that size doesn't show a real distortion. A guest's move off its site may be false too. Orbitals are Kohn–Sham ones at the supercell's one k-point, which misses the band edges, and count from that functional's own valence-band top with no correction for the cell's charge, so they aren't transition levels. The nearest atoms needn't all be bonded.", "host_band_edges_on_r²SCAN's_structure_with_the_mean_potentials_aligned": {"r²SCAN": {"valence_band_top_eV": 0.0, "conduction_band_bottom_eV": 4.29}, "HSE06": {"valence_band_top_eV": -0.7, "conduction_band_bottom_eV": 4.68}}, "host_static_permittivity_in_r²SCAN_principal_values": [15.5, 19.6, 21.4], "r²SCAN": {"moments_and_shares": "within VASP's atomic spheres", "nearest_atoms_of_the_replaced_atom_Å": {"O": [2.06, 2.07, 2.15, 2.16, 2.18, 2.26, 2.27]}, "by_charge": {"+1": {"no_atom_moved_in_this_functional": true, "nearest_atoms_Å": {"O": [1.96, 1.98, 2.06, 2.07, 2.09, 2.19, 2.22]}, "guest_off_its_site_Å": 0.02, "largest_move_of_a_host_atom_Å": 0.11, "the_cell's_moment_μB": 0, "highest_filled_orbital": {"eV": -0.08, "percent_on_the_guest": 0}, "lowest_empty_orbital": {"eV": 4.06, "percent_on_the_guest": 64}}, "0": {"nearest_atoms_Å": {"O": [2.02, 2.05, 2.07, 2.14, 2.15, 2.22, 2.23]}, "guest_off_its_site_Å": 0.03, "largest_move_of_a_host_atom_Å": 0.08, "the_cell's_moment_μB": 1, "moment_on_the_guest_μB": 0.63, "highest_filled_orbital": {"eV": 3.74, "percent_on_the_guest": 68}, "lowest_empty_orbital": {"eV": 4.36, "percent_on_the_guest": 58}}, "-1": {"nearest_atoms_Å": {"O": [2.09, 2.1, 2.11, 2.2, 2.2, 2.23, 2.26]}, "guest_off_its_site_Å": 0.06, "largest_move_of_a_host_atom_Å": 0.08, "the_cell's_moment_μB": 2, "moment_on_the_guest_μB": 1.11, "highest_filled_orbital": {"eV": 4.01, "percent_on_the_guest": 64}, "lowest_empty_orbital": {"eV": 4.5, "percent_on_the_guest": 0}}}}, "HSE06": {"moments_and_shares": "Hirshfeld's and Voronoi's, in our DFT code", "nearest_atoms_of_the_replaced_atom_Å": {"O": [2.05, 2.06, 2.14, 2.16, 2.17, 2.26, 2.27]}, "by_charge": {"+1": {"nearest_atoms_Å": {"O": [1.95, 1.97, 2.05, 2.06, 2.07, 2.18, 2.22]}, "guest_off_its_site_Å": 0.02, "largest_move_of_a_host_atom_Å": 0.11, "the_cell's_moment_μB": 0, "highest_filled_orbital": {"eV": -0.07, "percent_on_the_guest": 0}, "lowest_empty_orbital": {"eV": 5.34, "percent_on_the_guest": 43}}, "0": {"nearest_atoms_Å": {"O": [2.02, 2.05, 2.07, 2.14, 2.15, 2.23, 2.23]}, "guest_off_its_site_Å": 0.03, "largest_move_of_a_host_atom_Å": 0.07, "the_cell's_moment_μB": 1, "moment_on_the_guest_μB": 0.7, "highest_filled_orbital": {"eV": 4.06, "percent_on_the_guest": 58}, "lowest_empty_orbital": {"eV": 5.65, "percent_on_the_guest": 30}}, "-1": {"nearest_atoms_Å": {"O": [2.1, 2.12, 2.12, 2.21, 2.21, 2.24, 2.27]}, "guest_off_its_site_Å": 0.07, "largest_move_of_a_host_atom_Å": 0.11, "the_cell's_moment_μB": 2, "moment_on_the_guest_μB": 1.3, "highest_filled_orbital": {"eV": 4.41, "percent_on_the_guest": 55}, "lowest_empty_orbital": {"eV": 5.69, "percent_on_the_guest": 0}}}}, "DD-RSH-CAM": {"moments_and_shares": "Hirshfeld's and Voronoi's, in our DFT code", "nearest_atoms_of_the_replaced_atom_Å": {"O": [2.05, 2.06, 2.13, 2.15, 2.16, 2.26, 2.28]}, "by_charge": {"+1": {"nearest_atoms_Å": {"O": [1.94, 1.97, 2.04, 2.05, 2.06, 2.19, 2.23]}, "guest_off_its_site_Å": 0.02, "largest_move_of_a_host_atom_Å": 0.11, "the_cell's_moment_μB": 0, "highest_filled_orbital": {"eV": -0.07, "percent_on_the_guest": 0}, "lowest_empty_orbital": {"eV": 6.43, "percent_on_the_guest": 43}}, "0": {"nearest_atoms_Å": {"O": [2.02, 2.05, 2.06, 2.14, 2.15, 2.24, 2.25]}, "guest_off_its_site_Å": 0.03, "largest_move_of_a_host_atom_Å": 0.06, "the_cell's_moment_μB": 1, "moment_on_the_guest_μB": 0.73, "highest_filled_orbital": {"eV": 4.19, "percent_on_the_guest": 61}, "lowest_empty_orbital": {"eV": 6.7, "percent_on_the_guest": 32}}, "-1": {"nearest_atoms_Å": {"O": [2.1, 2.12, 2.13, 2.21, 2.22, 2.26, 2.28]}, "guest_off_its_site_Å": 0.07, "largest_move_of_a_host_atom_Å": 0.12, "the_cell's_moment_μB": 2, "moment_on_the_guest_μB": 1.38, "highest_filled_orbital": {"eV": 4.63, "percent_on_the_guest": 58}, "lowest_empty_orbital": {"eV": 6.78, "percent_on_the_guest": 0}}}}}, "structure": {"host": {"relaxed_in": "r²SCAN", "relaxed_by": "our DFT code", "cell": {"a": 5.133, "b": 5.204, "c": 5.312, "alpha": 89.89, "beta": 80.57, "gamma": 89.85}, "sites": [["Hf", "2i", 0.2229, 0.4587, 0.2084], ["Zr", "2i", 0.2246, 0.0427, 0.7095], ["O", "2i", 0.0505, 0.7554, 0.9784], ["O", "2i", 0.052, 0.7403, 0.4782], ["O", "2i", 0.4289, 0.167, 0.3435], ["O", "2i", 0.4318, 0.3345, 0.8447]], "starting_structure": "an ordered model of a disordered alloy, made by putting other elements into a structure from the Materials Project or the Crystallography Open Database and relaxing it with the learned potential PET-OMat"}, "defect_in_r²SCAN": {"supercell_vectors_Å": [[-6.006, 5.199, -5.218], [-6.042, -5.209, -5.214], [-3.35, 0.023, 10.493]], "the_16_nearest_atoms_from_the_guest_by_charge_Å": {"+1": [["O", 1.16, 1.43, 0.67], ["O", 1.64, -1.09, -0.25], ["O", 0.68, 0.61, -1.85], ["O", -0.62, -1.45, 1.35], ["O", -1.53, 1.07, -0.92], ["O", -1.09, 1.01, 1.6], ["O", -1.05, -1.55, -1.19], ["Zr", 2.45, -0.46, -2.21], ["Hf", 0.43, 2.16, 2.62], ["Hf", -0.45, 2.16, -2.62], ["Hf", -2.23, 2.59, 0.45], ["Hf", -2.23, -2.62, 0.44], ["Zr", -2.7, -0.48, -2.19], ["Zr", -1.8, -0.45, 3.06], ["O", -3.41, -1.13, -0.29], ["O", 2.14, -1.97, 2.32]], "0": [["O", 1.19, 1.46, 0.73], ["O", 1.7, -1.12, -0.25], ["O", 0.68, 0.6, -1.86], ["O", -0.58, -1.49, 1.42], ["O", -1.58, 1.11, -0.96], ["O", -1.08, 1.04, 1.64], ["O", -1.04, -1.57, -1.19], ["Zr", 2.46, -0.46, -2.17], ["Hf", -0.44, 2.15, -2.61], ["Hf", -2.19, 2.58, 0.46], ["Hf", -2.19, -2.59, 0.46], ["Hf", 0.46, 2.15, 2.63], ["Zr", -2.66, -0.46, -2.16], ["Zr", -1.76, -0.45, 3.07], ["O", -3.39, -1.12, -0.26], ["O", 1.28, -1.98, -2.9]], "-1": [["O", 1.76, -1.09, -0.24], ["O", 1.24, 1.53, 0.72], ["O", 0.75, 0.64, -1.86], ["O", -0.57, -1.54, 1.46], ["O", -1.6, 1.14, -1.0], ["O", -1.01, -1.59, -1.18], ["O", -1.11, 1.08, 1.65], ["Zr", 2.49, -0.44, -2.15], ["Hf", -2.14, 2.57, 0.45], ["Hf", -2.14, -2.57, 0.46], ["Hf", 0.52, 2.14, 2.59], ["Hf", -0.4, 2.15, -2.61], ["Zr", -2.6, -0.44, -2.16], ["Zr", -1.71, -0.44, 3.05], ["O", -3.36, -1.11, -0.27], ["O", 1.31, -1.96, -2.9]]}}}, "notes": {"on all the methods": ["Charges from +1 to −1 were calculated, in a supercell of 72 atoms whose images lie 9.5 Å apart. There, at one mean-value k-point, away from Γ, VASP relaxed 33 defect structures with PBEsol, and then, with r²SCAN, the best at each charge that the defect held. A relaxation stops, often at its first step in the second functional, once it is predicted to gain under 4 meV more in the first or 8 meV in the second (16 after its first step), and that gain is counted. One that runs out of steps may have up to 50 meV left. The size correction (after Kumagai and Oba) uses a static permittivity of 16 to 21 by axis. Of the structures in PBEsol, 12 began from random distortions, at charges of +1, 0 and −1. Where PBEsol left other forms near the best there, the lowest few were relaxed in r²SCAN too. That stage found no clearly lower state that is counted.", "Only the nearest neighbours are listed, so longer bonds may be left out.", "Every value leaves out spin–orbit coupling, which in r²SCAN hardly changes the host's gap. It is strong in the 5d shell of Ta, so any level or spin that involves that shell is less sure.", "The host was relaxed with its symmetry kept. On a coarser k-mesh that both codes took, VASP's gap with the supercell's PAW files differs from our DFT code's in HSE06 by −0.027 eV (−0.5%), and in DD-RSH-CAM by −0.047 eV (−0.7%). The conduction-band bottom is set by our DFT code's gap, so depths below it from VASP's cells would change by as much against VASP's own.", "DD-RSH-CAM's share of exact exchange comes from the electronic permittivity in r²SCAN, and wasn't made self-consistent. Fitted to the screening in the random-phase approximation on r²SCAN's bands, its inverse range is 1.49 Å⁻¹.", "The search can still miss a lower structure. In 91 settled defects of a random sample, twelve further random starting structures at each charge that they held lowered the least energy at some Fermi level by over 0.1 eV in 11, in r²SCAN's first supercell. The median of those falls was 0.4 eV (17% of the gap), and the largest 1.9 eV. Counting unstable charges too, 27 of 424 states fell by over 0.1 eV. This record's values include no such further random structures.", "To scale any error here, 0.1 eV is 1.9% of this crystal's gap in HSE06. The tests and other runs of ours that the methods' notes cite mostly used earlier builds of the programs."], "on r²SCAN": ["Aligned by the mean electrostatic potential, HSE06's valence-band top lies 0.70 eV below r²SCAN's, and its conduction-band bottom 0.39 eV above r²SCAN's, whose gap is 4.29 eV with the supercell's settings. Unless it is said below, a deep level stays put while those edges move, so its depth changes by that edge's shift.", "With r²SCAN, VASP also relaxed the states that are stable or nearly so in a larger supercell, of 144 atoms whose images lie 12.4 Å apart, and corrected them likewise. That changed their energies by 0.00 eV at +1, 0.00 eV at 0 and 0.00 eV at −1. The results include those changes, while the structures and the relaxation that follows a capture are the first cell's. Any other charge takes the change of the nearest one that was repeated. Counting from the valence-band top, the first cell alone gave (+1/0) at 4.52 eV; (0/−1) at 4.96 eV.", "At a charge of +1, it has 7 O at 1.96 to 2.22 Å, where Zr had 7 O at 2.05 to 2.27 Å. At a charge of 0, with one unpaired electron and 78% of the atoms' spin on one Ta, it has 7 O at 2.02 to 2.23 Å, where Zr had 7 O at 2.05 to 2.27 Å. At a charge of −1, with two unpaired electrons and 71% of the atoms' spin on one Ta, it has 7 O at 2.09 to 2.26 Å, where Zr had 7 O at 2.05 to 2.27 Å.", "At a charge of 0 the defect can capture a hole from the valence-band top, which frees 4.52 eV. The atoms then move, by 1.3 amu^½ Å in mass-weighted distance, and give 0.80 eV to phonons, so the emission peaks at 3.73 eV. Of that relaxation, 0.33 eV is the correction for the cell's size, mostly for the ions' polarisation beyond it. The motion and its forces are only those within the cell. By the forces that set off that motion, the phonons' mean energy is 78 meV, and so the Huang–Rhys factor is 10. That makes the band 0.59 eV wide at half its height in the cold, and 0.62 eV at 300 K. The two states' parabolas cross 4.4 eV up, which is the classical barrier to capture without light. Any error in HSE06's gap passes into these energies. Stiff modes rule the phonons' mean energy, so the Huang–Rhys factor is a lower bound. This isn't the light of a transition within Ta's own d or f shells, which wasn't calculated. The hole is taken from its band's edge, though by this method it first traps itself in this crystal, by 0.35 eV, which would lower the zero-phonon line by as much. In our tests of an earlier version of this method in GaN, emission peaks were 0.15 to 0.9 eV too low, or 4 to 26% of its gap.", "Where Ta has a partly filled d or f shell, its levels are less sure, since r²SCAN misplaces such a shell.", "O₂ is taken as no richer than at 1000 K and 1 bar, and all else is at 0 K. With the Fermi level less than 3.87 eV above the valence-band top its energy is below zero, so it would form until it had pushed the Fermi level back.", "HSE06 often makes so wide a gap too narrow, by a few tenths of an eV or, in the widest, by over 2 eV, so levels may lie further from one edge or both than is given, and one just inside the true gap may be missed. The edges' error also passes into the formation energies of charged states, and of those with a shallow or localised carrier.", "The chemical potentials rest on energies at 0 K in r²SCAN, by our DFT code, of the elements, the host and any competing phases, each relaxed within its symmetry and searched for lower magnetic states in small cells. Those phases were picked from lists of known and predicted crystals by earlier calculations and learned potentials' estimates, so one may have been missed. Unmeasured cells that seem to be only the host with a little of the guest weren't counted.", "The potentials depend on a compound of which our lists have no measured structure. If it isn't really so stable, the defect would usually cost less."], "on HSE06": ["Our DFT code then relaxed the perfect cell and three of the defect's structures in HSE06, on the same lattice. The perfect cell's atoms moved by up to 0.02 Å, which gained 0.10 eV, and the defect's structures were given the same moves beforehand. The valence-band top and the gap of 5.45 eV are HSE06's by our DFT code for the crystal's own cell, whose atoms were relaxed likewise, but on a k-mesh and with its symmetry kept. That widened the gap by 0.07 eV.", "At each structure's end our DFT code searched for a lower electronic state, with the net spin free. The atoms were held in that search, so it can miss a state that is lower only once they have moved. For the states that count it found none more than 0.03 eV lower.", "With r²SCAN, VASP also relaxed the states that are stable or nearly so in a larger supercell, of 144 atoms whose images lie 12.4 Å apart, and corrected them likewise. That changed their energies by 0.00 eV at +1, 0.00 eV at 0 and 0.00 eV at −1. HSE06 wasn't run in that cell, and its energies at those charges are given the same changes. Any other charge takes the change of the nearest one that was repeated.", "As the Fermi level rises through the gap, the defect's charge goes from +1 to 0, then −1. (+1/0) lies 4.61 eV above the valence-band top and 0.84 eV below the conduction-band bottom. (0/−1) lies 5.16 eV above the valence-band top and 0.29 eV below the conduction-band bottom.", "Counting from the valence-band top, the study from r²SCAN's energies, in HSE06's gap of 5.38 eV on r²SCAN's structure, has (+1/0) at 4.52 eV; (0/−1) at 4.96 eV.", "At a charge of +1, it has 7 O at 1.95 to 2.22 Å, where Zr had 7 O at 2.04 to 2.27 Å. At a charge of 0, with one unpaired electron and 70% of the atoms' spin on one Ta, it has 7 O at 2.02 to 2.23 Å, where Zr had 7 O at 2.04 to 2.27 Å. At a charge of −1, with two unpaired electrons and 65% of the atoms' spin on one Ta, it has 7 O at 2.10 to 2.27 Å, where Zr had 7 O at 2.04 to 2.27 Å.", "The defect's own relaxation in HSE06 gained 0.01 eV at +1, 0.01 eV at 0 and 0.03 eV at −1.", "At a charge of 0 the defect can capture a hole from the valence-band top, which frees 4.61 eV. The atoms then move, by 1.3 amu^½ Å in mass-weighted distance, and give 0.88 eV to phonons, so the emission peaks at 3.72 eV. Of that relaxation, 0.35 eV is the correction for the cell's size, mostly for the ions' polarisation beyond it. The motion and its forces are only those within the cell. By the forces that set off that motion, the phonons' mean energy is 80 meV, and so the Huang–Rhys factor is 11. That makes the band 0.63 eV wide at half its height in the cold, and 0.65 eV at 300 K. The two states' parabolas cross 3.9 eV up, which is the classical barrier to capture without light. Any error in HSE06's gap passes into these energies. Stiff modes rule the phonons' mean energy, so the Huang–Rhys factor is a lower bound. This isn't the light of a transition within Ta's own d or f shells, which wasn't calculated. This hybrid's light, as it's calculated here, wasn't checked against measurement.", "Where Ta has a partly filled d or f shell, its levels are less sure, since its starting structures and spins come from semilocal functionals, and a hybrid too can misplace such a shell.", "HSE06 often makes so wide a gap too narrow, by a few tenths of an eV or, in the widest, by over 2 eV, so levels may lie further from one edge or both than is given, and one just inside the true gap may be missed."], "on DD-RSH-CAM": ["Our DFT code then relaxed the perfect cell and three of the defect's structures in DD-RSH-CAM, on the same lattice. The perfect cell's atoms moved by up to 0.06 Å, which gained 0.20 eV, and the defect's structures were given the same moves beforehand. The valence-band top and the gap of 6.53 eV are DD-RSH-CAM's by our DFT code for the crystal's own cell, whose atoms were relaxed likewise, but on a k-mesh and with its symmetry kept. That widened the gap by 0.14 eV. DD-RSH-CAM's share of exact exchange falls from 100% at short range to 21% at long range, which is the inverse of the crystal's electronic permittivity, and is half way between at 0.3 Å. Where a band edge is made of d levels whose shell isn't full, DD-RSH-CAM's gap can be far too wide: by 1 to 3 eV in the monoxides from MnO to NiO (Liu et al., 2020, J. Phys.: Condens. Matter 32, 015502). In our tests it is 0.7 eV too wide in TiO₂, whose shell is empty, and in LiCoO₂, whose cobalt has no moment, it is 6.5 eV where HSE06 gives 4.2.", "At each structure's end our DFT code searched for a lower electronic state, with the net spin free. The atoms were held in that search, so it can miss a state that is lower only once they have moved. For the states that count it found none more than 0.03 eV lower.", "With r²SCAN, VASP also relaxed the states that are stable or nearly so in a larger supercell, of 144 atoms whose images lie 12.4 Å apart, and corrected them likewise. That changed their energies by 0.00 eV at +1, 0.00 eV at 0 and 0.00 eV at −1. DD-RSH-CAM wasn't run in that cell, and its energies at those charges are given the same changes. Any other charge takes the change of the nearest one that was repeated.", "As the Fermi level rises through the gap, the defect's charge goes from +1 to 0, then −1. (+1/0) lies 5.24 eV above the valence-band top and 1.29 eV below the conduction-band bottom. (0/−1) lies 5.82 eV above the valence-band top and 0.71 eV below the conduction-band bottom.", "Counting from the valence-band top, the study from r²SCAN's energies, in HSE06's gap of 5.4 eV, has (+1/0) at 4.52 eV; (0/−1) at 4.96 eV. That puts (+1/0) 0.86 eV and (0/−1) 0.42 eV below HSE06's conduction-band bottom.", "At a charge of +1, it has 7 O at 1.94 to 2.23 Å, where Zr had 7 O at 2.04 to 2.28 Å. At a charge of 0, with one unpaired electron and 73% of the atoms' spin on one Ta, it has 7 O at 2.02 to 2.25 Å, where Zr had 7 O at 2.04 to 2.28 Å. At a charge of −1, with two unpaired electrons and 69% of the atoms' spin on one Ta, it has 7 O at 2.10 to 2.28 Å, where Zr had 7 O at 2.04 to 2.28 Å.", "The defect's own relaxation in DD-RSH-CAM gained 0.00 eV at +1, 0.02 eV at 0 and 0.06 eV at −1.", "At a charge of 0 the defect can capture a hole from the valence-band top, which frees 5.24 eV. The atoms then move, by 1.3 amu^½ Å in mass-weighted distance, and give 0.98 eV to phonons, so the emission peaks at 4.26 eV. Of that relaxation, 0.36 eV is the correction for the cell's size, mostly for the ions' polarisation beyond it. The motion and its forces are only those within the cell. By the forces that set off that motion, the phonons' mean energy is 82 meV, and so the Huang–Rhys factor is 12. That makes the band 0.67 eV wide at half its height in the cold, and 0.69 eV at 300 K. The two states' parabolas cross 4.7 eV up, which is the classical barrier to capture without light. Any error in DD-RSH-CAM's gap passes into these energies. Stiff modes rule the phonons' mean energy, so the Huang–Rhys factor is a lower bound. This isn't the light of a transition within Ta's own d or f shells, which wasn't calculated. This hybrid's light, as it's calculated here, wasn't checked against measurement.", "Where Ta has a partly filled d or f shell, its levels are less sure, since its starting structures and spins come from semilocal functionals, and a hybrid too can misplace such a shell."]}, "run_times": ["HSE06 single point, with a search for lower states, in our DFT code, 2 runs (72 atoms): 332 to 518 s each on 8 vCPUs (AMD EPYC, Intel Xeon).", "HSE06 relaxation, with a search for lower states, in our DFT code, 4 runs (72 atoms): 307 to 2,334 s each on 8 vCPUs (AMD EPYC, Intel Xeon).", "HSE06 band edges of the host in our DFT code (12 atoms): 26 s on 16 vCPUs (AMD EPYC).", "HSE06 relaxation of the host's own cell in our DFT code (12 atoms): 180 s on 8 vCPUs (Intel Xeon).", "HSE06 band edges of the host in our DFT code (12 atoms): 40 s on 8 vCPUs (AMD EPYC).", "DD-RSH-CAM single point, with a search for lower states, in our DFT code, 2 runs (72 atoms): 531 to 738 s each on 8 vCPUs (AMD EPYC, Intel Xeon).", "DD-RSH-CAM relaxation, with a search for lower states, in our DFT code, 4 runs (72 atoms): 609 to 1,549 s each on 8 vCPUs (AMD EPYC).", "DD-RSH-CAM band edges of the host in our DFT code (12 atoms): 32 s on 16 vCPUs (AMD EPYC).", "DD-RSH-CAM relaxation of the host's own cell in our DFT code (12 atoms): 278 s on 8 vCPUs (Intel Xeon).", "DD-RSH-CAM band edges of the host in our DFT code (12 atoms): 132 s on 8 vCPUs (AMD EPYC).", "HSE06 single point of a reference in our DFT code, 2 runs (1 to 2 atoms): 27 to 41 s each on 8 vCPUs (AMD EPYC).", "r²SCAN single point, with a search for lower states, in our DFT code, 4 runs (72 atoms): 38 to 180 s each on 8 vCPUs (AMD EPYC, Intel Xeon).", "r²SCAN single point of a reference in our DFT code, 2 runs (1 to 2 atoms): 4 to 8 s each on 8 vCPUs (AMD EPYC).", "G₀W₀ of the host in our DFT code (12 atoms): 14 s on 16 vCPUs (AMD EPYC).", "G₀W₀ of a doped supercell in our DFT code (72 atoms): 74 s on 16 vCPUs (AMD EPYC)."]}